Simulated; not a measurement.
{"material": "amorphous SiO₂/largely crystalline HfO₂ with an oxide layer of 50% Ac and 50% Tl, at 3.6×10¹⁴ cations/cm²", "family": "thinner and thicker dipole layers between amorphous silica and largely crystalline hafnia", "design": {"dopant": "Ac", "codopant": "Tl", "share": 50, "cations": 4}, "added_cations_1e14_per_cm2": {"Ac": 1.81, "Tl": 1.81}, "method": "Learned potentials made this structure. NEP89 quenched the two films, and PET-MAD relaxed them, and then, with every mass set to 25 u, melted the middle of the stack at 5000 K, held it at 3200 K for 4.5 ps, cooled it to 1400 K in 9 ps and then to 100 K, and relaxed it. r²SCAN at 500 eV (PAW, Γ point, dipole correction) then relaxed it for up to 12 steps, towards 0.12 eV/Å. Atoms tagged 0 stayed where the potentials put them, and those tagged 2 moved as one body. The undoped stacks' and crystalline oxides' values were calculated beforehand in the DFT code, with the same PAW files. A threshold shift is the vacuum step of a blank, which is the same stack with a layer of HfO₂, less this stack's. The blank's layer has as many cations as this one. What HSE06 adds to the blank is taken from a blank with eight. No cell was tested for whether bonds still join the silica to the hafnia.", "check_against_measurements": "At this dose the method failed its check. With La, Al and Y, mean shifts from the blank were 0.165 V off, where predicting no shift gives 0.166, though the three came out in the measured order. From the stack with no layer, which wasn't the check's zero, they were 0.05 V off. The measured values were interpolated or scaled from other doses, and the other elements and quantities are unchecked at this one. No measured shift was compared for Ac. No measured shift was compared for Tl.", "limits": "There is no silicon channel, gate metal or fixed charge, and the layer was put at the interface by hand. The potentials have no explicit long-range electrostatics. PET-MAD's energies favour large dipoles more than r²SCAN's do, so it probably exaggerates differences between layers. The slab's free faces can set its gap. The melt's height is fixed by an assumed volume for each oxide, which the added thickness mostly repeats.", "note": "This is one small glass. Its step scatters from glass to glass by 0.6 to 1.2 V, depending on the layer, so only the mean of many is a prediction. A state's shares are as the DFT code divides it among the atoms, and another division would give other shares.", "zero_of_the_shifts": "The blank only adds HfO₂ to HfO₂, which should shift nothing, yet its vacuum step lies 0.21 ± 0.05 V from that of the stack with no layer, for an unknown cause. So the zero of these shifts is unsure by about that much, and those from the blank were mostly more negative than the measured ones.", "threshold_shift_of_all_cells_V": {"mean": -0.551, "standard_error": 0.073, "cells": 127, "mean_from_the_stack_with_no_layer": -0.332}, "r2SCAN": {"vacuum_step_hafnia_less_silica_eV": -0.453, "slab_gap_eV": 3.512, "highest_filled_state_shares": {"O": 0.95, "Si": 0.0, "Hf": 0.04, "Tl": 0.0, "Ac": 0.0}, "lowest_empty_state_shares": {"O": 0.36, "Si": 0.01, "Hf": 0.05, "Tl": 0.53, "Ac": 0.05}, "threshold_shift_V": -0.719, "largest_force_left_eV_per_angstrom": 0.764, "dopants": {"Ac": {"effective_coordination_number": 6.18, "oxygen_bond_angstrom": 2.532, "share_of_its_oxygens_on_Si": 0.36, "share_of_its_oxygens_on_Hf": 0.79}, "Tl": {"effective_coordination_number": 4.77, "oxygen_bond_angstrom": 2.86, "share_of_its_oxygens_on_Si": 0.5, "share_of_its_oxygens_on_Hf": 0.58}}, "Si_O_Si_bridges": 44, "oxygens_on_one_Si": 8, "O_O_bonds": 0}, "structure_from_the_learned_potentials": {"cell_angstrom": [10.5, 10.5, 28.0], "elements": "O Si O Si O O O Si O O Si Si O O Si Si O Si O Si O O O O O O Si O O Si Si O Si O O O O O O O O O Si O Si Si Si Si O O O O O O O O Si Si O O O O Si Si O O Si O O O O Si O O Hf O Hf O O O O O O O Hf Hf O Hf O O O O O O O O O O O Hf O Hf O O O Hf Hf O Hf O Hf O O O O Hf O O O O O Hf Hf Hf O Hf O Hf O O O O O Hf Hf O Hf Hf Hf O Hf O Hf O Tl O Ac O Tl O O Ac", "tags": "10011010111001110001011000111001110010000001100101111000100010110011111012112111111111122212211122222221211122212221212122211111222121122221112211111111", "positions_angstrom": [[6.284, 1.17, 12.298], [8.084, 5.656, 6.508], [2.458, 1.23, 7.704], [1.349, 2.26, 10.946], [4.077, 5.998, 9.794], [4.621, 7.228, 5.413], [2.345, 2.374, 12.233], [8.967, 0.831, 7.092], [4.213, 7.021, 12.194], [5.826, 7.917, 10.302], [3.422, 3.582, 12.569], [7.81, 8.662, 6.71], [7.625, 8.585, 8.343], [8.541, 7.438, 10.37], [3.216, 6.284, 11.124], [6.501, 9.08, 9.396], [8.011, 5.58, 8.137], [2.859, 3.557, 5.675], [8.404, 7.239, 6.181], [9.034, 8.527, 11.516], [5.014, 1.647, 7.151], [6.98, 6.88, 12.583], [3.23, 4.778, 17.106], [6.356, 9.006, 6.078], [0.539, 3.223, 7.873], [4.599, 8.04, 7.877], [6.127, 2.434, 11.235], [9.132, 4.924, 10.41], [9.874, 9.676, 10.787], [5.016, 5.669, 5.827], [3.93, 6.607, 8.303], [7.236, 10.048, 10.484], [1.249, 7.383, 9.14], [2.754, 4.954, 11.928], [9.648, 1.973, 6.144], [4.716, 5.544, 7.405], [2.199, 3.07, 9.805], [10.43, 6.488, 8.861], [6.643, 5.344, 5.743], [5.637, 10.237, 8.666], [2.336, 6.854, 8.061], [2.965, 3.714, 7.287], [6.07, 1.26, 8.298], [7.612, 3.035, 11.222], [5.731, 7.64, 11.951], [10.417, 3.417, 6.354], [4.815, 8.59, 6.347], [7.016, 7.429, 15.647], [9.85, 0.458, 8.387], [1.222, 0.783, 10.307], [8.261, 8.479, 15.452], [7.606, 6.0, 15.12], [1.894, 7.114, 10.644], [3.967, 4.629, 5.08], [7.546, 1.38, 7.651], [0.984, 8.976, 8.952], [6.804, 10.166, 12.045], [3.644, 0.997, 6.562], [3.87, 9.921, 6.132], [9.304, 4.615, 6.123], [4.89, 3.282, 11.877], [1.226, 3.705, 5.372], [8.94, 6.153, 9.405], [9.039, 3.74, 11.478], [8.76, 9.914, 6.305], [3.258, 1.998, 5.316], [0.216, 10.254, 9.555], [5.605, 9.194, 12.513], [5.819, 2.101, 9.677], [8.998, 4.334, 12.969], [10.35, 2.782, 11.285], [2.073, 2.758, 8.239], [8.54, 10.347, 18.986], [3.278, 9.01, 21.098], [6.777, 0.966, 18.722], [8.571, 5.123, 18.732], [1.525, 7.896, 21.383], [1.582, 7.629, 19.266], [5.005, 10.332, 18.976], [1.526, 2.342, 19.303], [10.357, 7.592, 17.324], [0.029, 2.291, 17.173], [5.009, 2.348, 19.29], [9.868, 7.674, 12.582], [1.489, 8.885, 17.672], [3.235, 6.219, 18.77], [6.754, 9.916, 17.274], [10.276, 10.483, 22.486], [8.525, 4.08, 22.912], [5.024, 4.08, 22.92], [2.937, 7.409, 17.058], [8.527, 1.275, 22.861], [1.528, 9.334, 22.91], [3.263, 2.26, 17.282], [5.487, 7.965, 15.522], [0.189, 5.994, 14.489], [10.275, 9.01, 21.097], [8.524, 9.332, 22.912], [5.025, 6.523, 22.863], [3.277, 5.23, 22.488], [10.273, 1.233, 20.902], [3.278, 10.48, 22.489], [1.522, 6.524, 22.855], [4.972, 7.595, 19.039], [1.522, 1.276, 22.859], [10.221, 1.039, 18.747], [10.314, 6.18, 18.759], [8.577, 7.622, 19.269], [6.776, 10.481, 22.488], [3.278, 3.76, 21.097], [8.524, 2.645, 21.386], [4.906, 5.048, 19.152], [6.772, 3.761, 21.099], [3.277, 1.234, 20.906], [5.026, 9.331, 22.916], [3.292, 0.888, 18.806], [6.77, 6.484, 20.906], [3.274, 9.946, 17.151], [6.773, 9.012, 21.096], [8.495, 2.325, 19.098], [10.275, 6.483, 20.902], [8.524, 7.896, 21.386], [6.774, 5.229, 22.49], [8.942, 6.193, 13.614], [1.579, 5.055, 19.146], [8.622, 8.863, 17.599], [6.426, 4.817, 17.219], [1.562, 3.552, 17.717], [1.528, 4.082, 22.912], [3.277, 6.484, 20.905], [5.029, 1.274, 22.865], [3.466, 3.841, 14.151], [8.527, 6.522, 22.856], [4.936, 3.578, 17.701], [6.765, 6.062, 18.831], [10.277, 3.758, 21.097], [5.026, 7.893, 21.387], [1.527, 2.645, 21.385], [10.276, 5.23, 22.485], [0.208, 4.917, 17.06], [5.012, 8.854, 17.427], [7.043, 7.364, 17.32], [5.025, 2.643, 21.389], [6.774, 1.235, 20.905], [4.551, 1.214, 14.996], [6.398, 2.19, 17.095], [2.367, 5.902, 15.01], [8.178, 9.515, 12.629], [10.117, 9.776, 14.363], [1.527, 10.347, 19.05], [10.311, 10.067, 17.18], [8.523, 3.756, 16.766]]}, "structure_after_r2SCAN": {"cell_angstrom": [10.5, 10.5, 28.0], "elements": "O Si O Si O O O Si O O Si Si O O Si Si O Si O Si O O O O O O Si O O Si Si O Si O O O O O O O O O Si O Si Si Si Si O O O O O O O O Si Si O O O O Si Si O O Si O O O O Si O O Hf O Hf O O O O O O O Hf Hf O Hf O O O O O O O O O O O Hf O Hf O O O Hf Hf O Hf O Hf O O O O Hf O O O O O Hf Hf Hf O Hf O Hf O O O O O Hf Hf O Hf Hf Hf O Hf O Hf O Tl O Ac O Tl O O Ac", "tags": "10011010111001110001011000111001110010000001100101111000100010110011111012112111111111122212211122222221211122212221212122211111222121122221112211111111", "positions_angstrom": [[6.428, 1.18, 12.302], [8.084, 5.656, 6.508], [2.458, 1.23, 7.704], [1.359, 2.198, 10.952], [4.055, 5.968, 9.784], [4.621, 7.228, 5.413], [2.458, 2.216, 12.154], [8.967, 0.831, 7.092], [4.006, 7.118, 12.152], [5.75, 7.942, 10.303], [3.573, 3.387, 12.464], [7.81, 8.662, 6.71], [7.625, 8.585, 8.343], [8.483, 7.302, 10.447], [3.158, 6.206, 11.098], [6.487, 9.069, 9.404], [8.011, 5.58, 8.137], [2.859, 3.557, 5.675], [8.404, 7.239, 6.181], [8.985, 8.402, 11.584], [5.014, 1.647, 7.151], [6.674, 6.86, 12.703], [2.787, 4.168, 16.695], [6.356, 9.006, 6.078], [0.539, 3.223, 7.873], [4.599, 8.04, 7.877], [6.338, 2.464, 11.264], [9.21, 4.78, 10.292], [9.818, 9.534, 10.776], [5.016, 5.669, 5.827], [3.93, 6.607, 8.303], [7.238, 10.015, 10.484], [1.235, 7.376, 9.131], [2.876, 4.836, 11.955], [9.648, 1.973, 6.144], [4.716, 5.544, 7.405], [2.184, 3.03, 9.805], [10.43, 6.488, 8.861], [6.643, 5.344, 5.743], [5.637, 10.237, 8.666], [2.336, 6.854, 8.061], [2.965, 3.714, 7.287], [6.07, 1.26, 8.298], [7.737, 3.193, 11.597], [5.564, 7.686, 11.966], [10.417, 3.417, 6.354], [4.815, 8.59, 6.347], [6.693, 6.673, 15.092], [9.85, 0.458, 8.387], [1.151, 0.729, 10.331], [7.98, 7.739, 15.01], [7.583, 5.301, 14.855], [1.814, 6.987, 10.629], [3.967, 4.629, 5.08], [7.546, 1.38, 7.651], [0.984, 8.976, 8.952], [6.799, 10.136, 12.041], [3.644, 0.997, 6.562], [3.87, 9.921, 6.132], [9.304, 4.615, 6.123], [4.983, 3.247, 11.679], [1.226, 3.705, 5.372], [8.953, 6.093, 9.423], [9.218, 3.882, 11.617], [8.76, 9.914, 6.305], [3.258, 1.998, 5.316], [0.149, 10.202, 9.58], [5.488, 9.281, 12.458], [6.111, 2.117, 9.688], [9.533, 4.645, 12.987], [10.416, 2.766, 11.397], [2.073, 2.758, 8.239], [8.123, 9.649, 18.497], [2.812, 8.268, 20.625], [6.335, 0.301, 18.245], [8.034, 4.405, 18.256], [1.06, 7.154, 20.91], [1.143, 6.906, 18.768], [4.538, 9.62, 18.512], [1.047, 1.646, 18.776], [9.831, 6.912, 16.961], [-0.404, 1.574, 16.61], [4.538, 1.625, 18.804], [9.852, 7.623, 12.674], [1.06, 8.124, 17.157], [2.796, 5.487, 18.375], [6.314, 9.288, 16.778], [9.81, 9.741, 22.013], [8.059, 3.338, 22.439], [4.558, 3.338, 22.447], [2.839, 6.844, 16.803], [8.062, 0.532, 22.388], [1.062, 8.592, 22.437], [2.786, 1.619, 16.795], [5.106, 7.107, 14.936], [0.761, 6.545, 14.751], [9.809, 8.268, 20.624], [8.058, 8.59, 22.439], [4.559, 5.781, 22.39], [2.811, 4.488, 22.015], [9.807, 0.491, 20.429], [2.812, 9.737, 22.016], [1.057, 5.782, 22.382], [4.608, 6.897, 18.688], [1.056, 0.534, 22.386], [9.785, 0.362, 18.223], [9.789, 5.428, 18.298], [8.03, 6.897, 18.804], [6.31, 9.739, 22.016], [2.812, 3.018, 20.624], [8.058, 1.902, 20.913], [4.469, 4.324, 18.742], [6.306, 3.019, 20.626], [2.812, 0.491, 20.433], [4.56, 8.589, 22.443], [2.807, 0.213, 18.293], [6.304, 5.742, 20.434], [2.845, 9.303, 16.647], [6.307, 8.27, 20.623], [8.039, 1.609, 18.601], [9.809, 5.74, 20.429], [8.058, 7.154, 20.913], [6.308, 4.487, 22.017], [9.44, 6.324, 14.109], [1.088, 4.338, 18.664], [8.153, 8.169, 17.15], [5.86, 4.232, 16.682], [1.071, 2.929, 17.179], [1.062, 3.34, 22.439], [2.811, 5.741, 20.432], [4.563, 0.532, 22.392], [3.76, 3.464, 14.042], [8.061, 5.779, 22.383], [4.453, 2.93, 17.24], [6.291, 5.41, 18.345], [9.811, 3.016, 20.624], [4.56, 7.151, 20.914], [1.061, 1.902, 20.912], [9.811, 4.488, 22.012], [-0.376, 4.229, 16.609], [4.597, 8.169, 17.087], [6.534, 6.763, 16.806], [4.559, 1.901, 20.916], [6.308, 0.493, 20.432], [4.185, 0.569, 14.659], [5.902, 1.525, 16.622], [3.053, 5.778, 14.596], [8.123, 9.419, 12.646], [10.258, 10.237, 14.255], [1.055, 9.613, 18.498], [9.879, 9.363, 16.606], [7.975, 3.094, 16.198]]}, "run_times": ["melt and quench of 2 cells with the learned potential PET-MAD, 64 runs (152 atoms): 2,760 to 8,044 s each on 4 vCPUs (AMD EPYC).", "r²SCAN relaxation, 127 runs (152 atoms): 263 to 1,882 s each on 16 vCPUs (AMD EPYC, Intel Xeon).", "HSE06 single point, 4 runs (152 atoms): 665 to 1,235 s each on 16 vCPUs (AMD EPYC, Intel Xeon)."]}